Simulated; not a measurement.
{"what": "The passage of one Hf atom through graphene with a four-atom hole (one C and its three neighbours) whose 6 rim atoms each carry one H.", "series": ["Metals through graphene with a four-atom hole (one C and its three neighbours) whose 6 rim atoms each carry one H (the metal changes)", "Hf through openings in graphene (the opening changes)"], "method": "Plane-wave PAW DFT in our DFT code, with a smooth cutoff about 510 eV, Gaussian smearing of 0.05 eV, a dipole correction and a search for lower electronic states at each minimum and top. Structures, and every value that names no other method, are from r²SCAN+rVV10 on a shifted 2×2 k-mesh, at its own lattice constant. The values of HSE06+rVV10, rev-vdW-DF2, RPBE are single points at those structures, and not their own minima or saddles. HSE06's rVV10 has our DFT code's own fitted damping. RPBE has no dispersion. Each value under energies includes the change that r²SCAN+rVV10 gave on a shifted 4×4 k-mesh. The periodic cell is neutral, with one guest, and the sheet free-standing, with no substrate, metal film or field. Energies are static, with no zero-point or thermal terms, and with collinear spin and no spin–orbit coupling.", "search": "The learned potential PET-MAD-S 1.6 proposed the structures: it dropped the atom on up to ten spots of each face (or of one, where they're alike) and put it at 16 random places in the sheet, all within 3.0 Å of the defect's middle, and relaxed 8 ways through, of which 2 had their minima relaxed in DFT. The minima and tops given here were then relaxed in r²SCAN+rVV10, with every atom free and the cell fixed, the tops by a climbing elastic band. The atom was also dropped into the widest channel in r²SCAN+rVV10 itself. The path is the lowest over all those hops, which may be joined through copies by symmetry. Hops that looked far lower than the highest weren't climbed. No path was tried on which the atom stays behind in place of one of the sheet's, so a lower route may exist.", "lab_check": "The barriers are unchecked, as we found no measured one for a metal's passage through a known opening. Against related measurements, mostly on supported sheets or bulk crystals, r²SCAN+rVV10 missed two of our marks. Taking a top under the free atom's energy plus 0.3 eV as passable, it gave 4 of 5 reported outcomes (3 of them inferred with DFT's help), but not the only one that was blocked, Au at bilayer silica. For K on graphene it gave a binding 46% (0.46 eV) stronger, and a height just over 7% lower, than those on graphite, against marks of 25% and 7%. It met our marks on 6 bond lengths in graphene's holes (1.2% off on average; 4 are EXAFS fits of N-doped carbon powders) and on adatoms' sites and magnetism (5 of 6 right, but not Co's site).", "known_errors": "The search can miss a lower path or minimum. A second one, with other random starts and twice the effort, moved 5 of 58 random cases' barriers by over 0.1 eV: one down by 0.4 eV (53%), and four up by 8 to 14%. Another learned potential led DFT to a barrier over 0.1 eV lower in 2 of 27 (by 4 to 5%), and to such a deeper minimum in 1 of 28 (by 7% of its binding). Cells about twice as large moved 10 barriers by 0.05 eV on average (1.5% of their mean, but 45% of the smallest), and their binding energies by up to 7%, though the cases that depend most on the k-mesh weren't among them. In 4 cases VASP, on the same structures, differed by up to 0.02 eV in the barrier (at most 8%) and up to 0.13 eV in the binding energy (29% of that one).", "definitions": "A minimum counts if the guest has pulled none of the sheet's atoms from its place and lies within 3.8 Å of the defect's axis, or else only where no other was found. A landing is the lowest such one that an atom dropped from that side relaxed into, which can lie within the sheet, or at which the proposed paths stopped at over 0.5 Å from the middle on that side, if the way from there has the same top. A barrier is the path's top over that landing, so it leaves out the energy to get away again afterwards. The binding energy is the free atom's and the empty sheet's, less that of the deepest minimum that counts, which needn't lie on the path. A height is over the sheet's middle plane, as that lies about the atom. The solid metal is hcp Hf.", "empty_sheet": {"cell": "C68H6", "unstrained_lattice_constant_A": 2.455, "faces_are_alike": true, "widest_straight_channel_radius_to_the_nuclei_A": 1.66, "buckling_A": 1.85, "cell_moment_muB": {"r²SCAN+rVV10": 2.0, "HSE06+rVV10": 2.0, "rev-vdW-DF2": 2.0, "RPBE": 2.0}, "work_function_of_the_upper_face_eV": 4.23, "about": "This is the lowest form that was found from starts near the plain cut. One whose atoms have hopped to other sites could be lower.", "largest_move_as_the_opening_relaxed_A": 1.59}, "free_atom_moment_muB": {"r²SCAN+rVV10": 2.0, "HSE06+rVV10": 2.0, "rev-vdW-DF2": 2.0, "RPBE": 2.0}, "outcome": "In r²SCAN+rVV10 the cell's moment is 2 μB at the upper landing and 0 at the top, so the barrier assumes that the spin changes freely on the way. In r²SCAN+rVV10 the opening holds the atom 1.8 eV more tightly than the perfect sheet does, so getting away costs more than passing.", "energies": {"barrier_from_above_eV": {"r²SCAN+rVV10": 0.18, "HSE06+rVV10": 0.15, "rev-vdW-DF2": 0.13, "RPBE": 0.37}, "binding_energy_eV": {"r²SCAN+rVV10": 3.48, "HSE06+rVV10": 3.38, "rev-vdW-DF2": 3.47, "RPBE": 2.57}, "top_over_the_free_atom_eV": {"r²SCAN+rVV10": -3.24, "HSE06+rVV10": -3.14, "rev-vdW-DF2": -3.17, "RPBE": -2.17}, "top_over_the_deepest_minimum_eV": {"r²SCAN+rVV10": 0.24, "HSE06+rVV10": 0.24, "rev-vdW-DF2": 0.3, "RPBE": 0.4}, "deepest_minimum_over_the_solid_metal_eV": {"r²SCAN+rVV10": 3.21}, "top_over_the_solid_metal_eV": {"r²SCAN+rVV10": 3.45}, "deepest_minimum_over_an_adatom_on_the_perfect_sheet_eV": {"r²SCAN+rVV10": -1.84, "HSE06+rVV10": -1.75, "rev-vdW-DF2": -1.85, "RPBE": -1.69}, "top_over_an_adatom_on_the_perfect_sheet_eV": {"r²SCAN+rVV10": -1.6, "HSE06+rVV10": -1.52, "rev-vdW-DF2": -1.55, "RPBE": -1.28}}, "agreement": {"barrier_from_above": "The 4 functionals span 0.24 eV (133% of r²SCAN+rVV10's value), and agree on the sign.", "binding_energy": "The 4 functionals span 0.91 eV (26% of r²SCAN+rVV10's value), and agree on the sign.", "top_over_the_free_atom": "The 4 functionals span 1.07 eV (33% of r²SCAN+rVV10's value), and agree on the sign."}, "landing_from_above": {"height_A": 0.41, "nearest_neighbours_A": {"H": [2.22], "C": [2.24, 2.28, 2.4, 2.56]}, "guest_hirshfeld_moment_muB": 1.31, "guest_bader_charge_e": 1.44, "largest_move_of_a_sheet_atom_A": 1.98, "cell_moment_muB": {"r²SCAN+rVV10": 2.0, "HSE06+rVV10": 2.0, "rev-vdW-DF2": 1.99, "RPBE": 1.99}, "work_function_of_the_upper_face_eV": 3.9}, "deepest_minimum": {"height_A": 0.03, "nearest_neighbours_A": {"H": [2.04, 2.11], "C": [2.18, 2.22, 2.51, 2.67, 2.69]}, "guest_hirshfeld_moment_muB": 0.16, "guest_bader_charge_e": 1.54, "largest_move_of_a_sheet_atom_A": 1.79, "cell_moment_muB": {"r²SCAN+rVV10": 0.0, "HSE06+rVV10": 0.0, "rev-vdW-DF2": 0.0, "RPBE": 0.0}, "work_function_of_the_upper_face_eV": 4.02}, "top_of_the_path": {"height_A": -0.02, "nearest_neighbours_A": {"H": [2.07, 2.09, 2.21, 2.23], "C": [2.14, 2.2, 2.53, 2.64]}, "guest_hirshfeld_moment_muB": 0.17, "guest_bader_charge_e": 1.49, "largest_move_of_a_sheet_atom_A": 0.64, "cell_moment_muB": {"r²SCAN+rVV10": 0.0, "HSE06+rVV10": 0.0, "rev-vdW-DF2": 0.0, "RPBE": 0.0}, "work_function_of_the_upper_face_eV": 3.98, "energy_of_bending_the_sheet_alone_eV": 1.65}, "lower_minimum_with_an_atom_of_the_sheet_out_of_its_place": {"under_the_deepest_that_counts_eV": 0.37, "height_A": 0.58, "from_the_axis_A": 0.61, "nearest_neighbours_A": {"H": [1.81, 2.16], "C": [2.07, 2.29, 2.41, 2.51]}, "sheet_bonds_opened": ["C–H from 1.08 to 2.93 Å"]}, "path": {"about": "From above to below, in r²SCAN+rVV10, without the finer mesh. Energies count from the landing from above, and the images' include the smearing's entropy.", "steps": [{"minimum_eV": 0.0, "height_A": 0.41, "nearest_neighbours_A": {"H": [2.22], "C": [2.24, 2.28, 2.4, 2.56]}}, {"hop": "climbed", "top_eV": 0.2, "images_height_A": [0.41, 0.08, -0.02, -0.08, -0.42], "images_eV": [0.0, 0.01, 0.2, -0.01, 0.01], "images_cell_moment_muB": [2.0, 0.0, 0.0, 0.0, 2.0]}, {"minimum_eV": 0.0, "height_A": -0.41, "nearest_neighbours_A": {"H": [2.22], "C": [2.24, 2.28, 2.4, 2.56]}}], "crosses_this_far_from_the_axis_A": 0.5}, "structures": {"about": "Cartesian positions in Å, from r²SCAN+rVV10, of the guest and of 24 of the sheet's atoms about its way.", "cell": [[14.728, 0.0, 0.0], [-7.364, 12.755, 0.0], [0.0, 0.0, 14.0]], "empty": ["C -1.37 2.21 0.92", "C -1.26 3.55 0.54", "C 1.23 -2.29 -0.92", "C 2.45 -2.87 -0.54", "C 2.52 0.05 -0.02", "C 3.68 -0.70 -0.20", "C 1.30 2.16 0.02", "C 2.51 1.45 0.00", "C 1.24 3.54 0.20", "C -3.67 -0.69 0.25", "C -3.65 -2.11 0.00", "C -2.43 -2.83 -0.25", "C -2.55 0.05 0.67", "C -3.72 2.15 0.33", "C -2.54 1.46 0.68", "C 0.00 -4.30 -0.33", "C -1.23 -2.23 -0.67", "C -0.01 -2.93 -0.68", "H -1.23 -1.19 -0.97", "H -1.65 -0.47 0.97", "H -0.54 1.70 1.38", "H 0.41 1.59 -0.18", "H 1.58 -0.44 0.17", "H 1.20 -1.31 -1.38"], "landing_from_above": ["Hf 0.40 -0.52 0.07", "C -1.35 2.21 0.88", "C -1.26 3.56 0.53", "C 1.21 -2.29 -1.03", "C 2.48 -2.89 -0.61", "C 2.46 0.06 -0.69", "C 3.70 -0.71 -0.50", "C 1.29 2.18 -0.23", "C 2.48 1.48 -0.30", "C 1.22 3.55 0.14", "C -3.67 -0.68 0.33", "C -3.65 -2.11 0.14", "C -2.44 -2.83 -0.07", "C -2.53 0.06 0.68", "C -3.72 2.16 0.39", "C -2.52 1.47 0.70", "C 0.01 -4.29 -0.19", "C -1.21 -2.21 -0.49", "C -0.01 -2.95 -0.61", "H -1.33 -1.28 -1.08", "H -1.68 -0.47 1.14", "H -0.47 1.69 1.27", "H 0.38 1.74 -0.66", "H 2.05 -0.03 -1.71", "H 1.19 -1.87 -2.04"], "deepest_minimum": ["Hf -0.06 0.43 0.01", "C -1.24 2.15 0.65", "C -1.22 3.56 0.35", "C 1.18 -2.33 -0.84", "C 2.43 -2.88 -0.55", "C 2.51 0.13 -0.70", "C 3.68 -0.69 -0.47", "C 1.26 2.18 -0.34", "C 2.51 1.49 -0.34", "C 1.23 3.56 0.02", "C -3.66 -0.72 0.26", "C -3.66 -2.12 0.08", "C -2.44 -2.86 -0.10", "C -2.47 0.03 0.60", "C -3.69 2.13 0.29", "C -2.48 1.44 0.56", "C 0.00 -4.32 -0.10", "C -1.25 -2.28 -0.54", "C -0.03 -2.97 -0.51", "H -1.30 -1.31 -1.07", "H -1.76 -0.49 1.28", "H -0.58 1.80 1.53", "H 0.59 1.88 -1.27", "H 1.87 -0.08 -1.56", "H 1.06 -1.45 -1.46"], "top_of_the_path": ["Hf -0.50 -0.14 0.04", "C -1.31 2.14 0.75", "C -1.22 3.53 0.39", "C 1.19 -2.25 -0.80", "C 2.45 -2.84 -0.47", "C 2.56 0.07 -0.14", "C 3.71 -0.69 -0.28", "C 1.32 2.17 -0.16", "C 2.53 1.46 -0.13", "C 1.25 3.54 0.10", "C -3.71 -0.72 0.29", "C -3.68 -2.12 0.09", "C -2.47 -2.83 -0.11", "C -2.53 0.00 0.68", "C -3.70 2.14 0.26", "C -2.52 1.44 0.62", "C 0.00 -4.27 -0.16", "C -1.25 -2.15 -0.47", "C -0.02 -2.90 -0.51", "H -1.36 -1.40 -1.36", "H -1.92 -0.44 1.55", "H -0.52 1.75 1.41", "H 0.46 1.74 -0.68", "H 1.69 -0.48 0.17", "H 1.17 -1.36 -1.43"]}, "run_times": ["relaxation with r²SCAN+rVV10 in our DFT code (2 atoms): 4 s on 8 vCPUs (AMD EPYC).", "starting structures, relaxed by the learned potential PET-MAD-S 1.6 (74 atoms): 132 s on 4 vCPUs (AMD EPYC).", "r²SCAN+rVV10 relaxations in our DFT code, with searches for lower electronic states, 20 runs (74 to 75 atoms): 237 to 2,064 s each on 16 vCPUs (AMD EPYC, AMD EPYC 9755, Intel Xeon).", "a search for resting places and paths, by the learned potential PET-MAD-S 1.6 (75 atoms): 1,242 s on 8 vCPUs (AMD EPYC).", "r²SCAN+rVV10 climbing elastic band in our DFT code, with a search for lower electronic states at its top, 4 runs (75 atoms): 2,446 to 4,619 s each on 16 vCPUs (AMD EPYC, Intel Xeon).", "single points in our DFT code, with searches for lower electronic states, by r²SCAN+rVV10, rev-vdW-DF2, RPBE, 5 runs (1 to 75 atoms): 52 to 2,600 s each on 16 vCPUs (AMD EPYC, Intel Xeon).", "HSE06+rVV10 single point in our DFT code, started from r²SCAN+rVV10's, with searches for lower electronic states, 3 runs (75 atoms): 1,168 to 1,984 s each on 16 vCPUs (Intel Xeon).", "single points in our DFT code, with searches for lower electronic states, by r²SCAN+rVV10 (74 atoms): 350 s on 16 vCPUs (Intel Xeon).", "HSE06+rVV10 single point in our DFT code, started from r²SCAN+rVV10's, with searches for lower electronic states, 2 runs (1 to 74 atoms): 15 to 47 s each on one H200.", "r²SCAN+rVV10 relaxation of the solid metal in our DFT code (2 atoms): 15 s on 8 vCPUs (AMD EPYC)."]}